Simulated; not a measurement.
{"formula": "RbAcS2", "space_group": "R-3m", "property": "Bader charges", "method": {"name": "r²SCAN+rVV10, with Bader's analysis of the density", "program": "our DFT code", "known_error": "In our tests on over 100 crystals, our DFT code's and VASP's mean charges of an element differed by 0.01 e in the median, and by about 0.3 e at most, in perchlorates, where our DFT code's match a calculation with all the electrons."}, "notes": ["A Bader charge is not an oxidation state: in a salt it's usually smaller, and in an alloy it also counts how the atoms share the space.", "Our own script averages the atoms' charges, and gives any maximum of the density on a bond between two like atoms of a non-metal or metalloid to those atoms.", "The values leave out spin–orbit coupling.", "The remaining notes are on the crystal's structure and ground state.", "The gap in r²SCAN+rVV10 is typically 20 to 30% too narrow, by our tests."], "values": {"mean_charges_e": {"Rb": 0.8, "Ac": 2.07, "S": -1.43}, "mean_basin_volumes_Å3": {"Rb": 29.1, "Ac": 25.4, "S": 37.7}}, "structure": {"cell": {"a": 4.436, "c": 22.874}, "sites": [["Rb", "3a", 0, 0, 0], ["Ac", "3b", 0, 0, 0.5], ["S", "6c", 0, 0, 0.2357]], "relaxed_in": "r²SCAN+rVV10", "starting_structure": "a calculated one from the Alexandria database"}, "ground_state": {"method": "r²SCAN+rVV10", "program": "our DFT code", "energy_above_hull_meV_per_atom": 0, "magnetic_order": "none"}, "run_times": {"this_property": ["Our DFT code, r²SCAN+rVV10 single point with Bader charges (4 atoms, 338 k-points): 21 s on 4 vCPUs (Intel Xeon)."]}}